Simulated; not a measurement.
{"material": "amorphous Si₉₀H₁₀ at 2.382 g/cm³", "nominal_atomic_percent": {"H": 10.0, "Si": 90.0}, "how_its_cells_were_made": "Learned potentials (NEPs) cooled 6 melts of about 107 atoms (starting temperature 1900 to 2200 K) at 4.2 to 300 K/ps, at the stated density. Of several coolings of each, the amorphous one of lowest energy was annealed by the learned potential PET-MAD. The amorphous ones were 2 from NEP89 and 4 from the NEP fitted to PBEsol. VASP, in r²SCAN+rVV10 without spin, then relaxed each glass's atoms at 0 K. Springs hindered gas molecules from forming while it was hot. The density is an input. So fast a quench leaves far more dangling bonds than a real film has, and the composition may really crystallise or unmix.", "cell": "Number 2 of 6. One cell's values scatter about the glass's.", "atoms_in_the_cell": {"H": 12, "Si": 99}, "structure": {"method": "A learned potential's quench, last relaxed in r²SCAN+rVV10 by our DFT code.", "cubic_cell_side_angstrom": 12.486, "positions_angstrom": {"H": [[9.62, 9.64, 9.21], [0.01, 12.04, 6.75], [4.82, 2.29, 4.55], [11.95, 6.32, 0.26], [3.1, 9.5, 9.34], [9.4, 7.66, 5.23], [9.87, 5.97, 3.48], [7.61, 3.3, 3.57], [7.5, 8.27, 5.14], [0.0, 8.18, 8.29], [9.86, 8.74, 1.86], [11.7, 10.49, 8.56]], "Si": [[4.71, 10.32, 6.8], [7.31, 7.82, 8.33], [11.42, 4.34, 7.38], [9.54, 5.81, 1.44], [6.68, 7.5, 6.14], [5.01, 5.07, 7.51], [6.87, 0.45, 6.55], [4.87, 11.76, 11.46], [0.37, 9.57, 8.74], [2.54, 0.21, 8.68], [4.17, 0.03, 3.22], [0.3, 8.36, 2.61], [1.62, 6.53, 3.44], [12.19, 4.95, 9.44], [0.37, 5.13, 0.36], [11.67, 3.32, 12.21], [1.59, 1.22, 10.77], [11.13, 2.9, 10.02], [7.69, 9.45, 11.77], [9.7, 9.87, 10.69], [9.96, 11.33, 2.2], [4.05, 12.26, 5.62], [2.79, 12.47, 12.35], [11.47, 3.33, 3.36], [6.88, 5.53, 8.78], [8.12, 3.82, 11.22], [3.4, 10.35, 3.0], [4.35, 7.92, 10.47], [7.82, 0.86, 9.79], [11.97, 1.53, 4.67], [3.53, 6.68, 8.57], [2.54, 8.11, 11.92], [6.06, 4.52, 10.65], [2.54, 3.0, 2.31], [5.5, 5.22, 3.38], [4.56, 2.81, 10.9], [4.0, 3.45, 4.05], [3.85, 6.69, 2.7], [2.03, 9.39, 1.37], [11.57, 12.07, 0.63], [0.36, 1.52, 0.48], [10.3, 4.94, 4.5], [2.72, 10.44, 8.23], [4.68, 1.02, 7.59], [11.81, 5.99, 5.87], [6.47, 10.03, 8.39], [0.78, 9.28, 10.99], [7.84, 10.44, 1.4], [7.48, 6.7, 2.31], [1.6, 5.88, 5.63], [7.2, 9.03, 3.2], [4.89, 8.67, 3.34], [2.11, 0.73, 2.09], [8.47, 2.49, 0.61], [8.94, 2.82, 9.16], [1.02, 10.96, 0.03], [8.36, 4.32, 5.7], [10.5, 7.82, 6.23], [4.19, 5.39, 0.8], [7.53, 2.1, 2.68], [11.96, 0.77, 9.75], [7.67, 11.18, 4.87], [2.61, 3.1, 9.73], [5.7, 9.81, 10.55], [1.98, 5.32, 9.77], [10.87, 7.75, 1.35], [2.32, 5.83, 11.98], [0.4, 2.64, 6.46], [5.53, 6.41, 11.78], [8.78, 0.34, 3.59], [11.67, 10.3, 3.54], [10.45, 12.02, 11.14], [0.49, 0.65, 7.66], [9.58, 11.28, 6.42], [0.59, 12.22, 3.66], [3.76, 3.15, 7.68], [9.03, 4.97, 7.82], [11.4, 9.88, 5.83], [6.53, 12.18, 0.57], [9.93, 0.91, 5.54], [1.27, 9.54, 6.38], [8.41, 2.24, 6.69], [4.29, 2.99, 0.76], [11.23, 8.37, 11.57], [7.51, 7.26, 12.48], [9.11, 5.83, 11.6], [5.48, 0.91, 9.86], [8.08, 11.69, 8.17], [5.55, 1.35, 1.9], [9.55, 7.25, 8.24], [10.71, 6.63, 10.15], [4.61, 8.35, 5.63], [0.82, 4.54, 2.52], [2.43, 3.71, 5.86], [8.48, 0.5, 11.94], [2.64, 7.64, 6.63], [2.17, 11.09, 4.92], [6.29, 5.35, 5.52], [10.25, 3.58, 1.47]]}}, "density": {"method": "It's an input.", "g_per_cm3": 2.38}, "pressure": {"method": "The static pressure at that density, in r²SCAN+rVV10 by our DFT code.", "known_error": "It was within 1.5 GPa of VASP's in 19 films. It depends on the quench, and isn't a prediction of a deposited film's stress.", "gpa": 4.0}, "thermal_conductivity": {"method": "Calculated by the harmonic theory of Allen and Feldman, in r²SCAN+rVV10 without spin, by our plane-wave PAW DFT code. That relaxed the cell's atoms again at its volume, to 0.003 eV/Å, and found its force constants by perturbation theory, at 500 eV and the k-point (¼, ¼, ¼). They were interpolated to 4×4×4 wavevectors. The long-ranged forces of the Born charges are left out in this cell, where the filled and empty levels at that k-point, which may be a defect's, lie within 0.5 eV, and the levels there are smeared by 0.05 eV. A mode's diffusivity sums its couplings to the others by the heat flux, and we gave that sum's delta function a Gaussian's standard deviation of 1.1 meV, which is four spacings of the lower half of the modes. The modes have Bose–Einstein statistics, and the structure is frozen at every temperature. Anharmonicity, the long free paths of sound waves, any electrons' heat and a film's interfaces are left out.", "known_error": "It failed its check, and can read far too low. For 17 films of silicon nitride, silicon and carbon at room temperature, it gave a median 0.7 of the measured value, and 0.4 to 1.0 for eight in ten. It told them apart no better than one constant does. Hydrogenated silicon came out at a third of the measured value, and a bulk diamond-like carbon at under a tenth. Three carbon films read 0.8 to 1.5 at room temperature, and 0.4 to 0.9 at 100 K.", "cautions": ["Some of these results are doubtful; see the notes after them."], "at_300_k_w_per_m_k": 0.701, "along_x_y_and_z_at_300_k_w_per_m_k": [0.749, 0.697, 0.657], "by_temperature_w_per_m_k": {"100 K": 0.433, "150 K": 0.557, "200 K": 0.629, "250 K": 0.673, "300 K": 0.701, "400 K": 0.732, "500 K": 0.747, "600 K": 0.756}, "notes_on_the_results": {"cautions": ["In this cell, halving or doubling the Gaussian changes the value at 100 K by 15%."]}}, "run_times": ["r²SCAN+rVV10 relaxation, perturbation theory and Allen–Feldman sums in our DFT code (111 atoms): 1,562 s on 16 vCPUs (AMD EPYC)."]}